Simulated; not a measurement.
{"formula": "Zr2FeNi3", "space_group": "R-3m", "property": "Bader charges", "method": {"name": "r²SCAN, with Bader's analysis of the density", "program": "our DFT code", "known_error": "In our tests on over 100 crystals, our DFT code's and VASP's mean charges of an element differed by 0.01 e in the median, and by about 0.3 e at most, in perchlorates, where our DFT code's match a calculation with all the electrons."}, "notes": ["A Bader charge is not an oxidation state: in a salt it's usually smaller, and in an alloy it also counts how the atoms share the space.", "Our own script averages the atoms' charges, and gives any maximum of the density on a bond between two like atoms of a non-metal or metalloid to those atoms.", "Electrons between the atoms, as in an electride, count as an atom's unless the density has a maximum there.", "The remaining notes are on the crystal's structure and ground state.", "r²SCAN puts the magnetic metals Cr, Fe and Co too low in energy beside many of their compounds, so one that has been made can seem unstable, most of all where that element is among its competing phases.", "r²SCAN can give a metal moments that are too large, or that the real one lacks, and can choose the wrong order."], "structure": {"cell": {"a": 4.983, "c": 11.877}, "sites": [["Zr", "6c", 0, 0, 0.3731], ["Fe", "3a", 0, 0, 0], ["Ni", "9d", 0.5, 0, 0.5]], "relaxed_in": "r²SCAN", "starting_structure": "a guess, made by putting other elements into another crystal's structure, and relaxing or resizing it with learned potentials"}, "values": {"mean_charges_e": {"Zr": 1.37, "Fe": -0.3, "Ni": -0.82}, "mean_basin_volumes_Å3": {"Zr": 14.2, "Fe": 13.6, "Ni": 14.4}}, "ground_state": {"method": "r²SCAN", "program": "our DFT code", "energy_above_hull_meV_per_atom": 83, "magnetic_order": "ferromagnetic"}, "run_times": {"this_property": ["Our DFT code, r²SCAN single point with Bader charges (6 atoms, 12×12×12 k-mesh, spin-polarised): 29 s on 16 vCPUs (AMD EPYC)."]}}